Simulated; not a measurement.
{"formula": "Y3ScTe6", "space_group": "R-3", "property": "Bader charges", "method": {"name": "r²SCAN+rVV10, with Bader's analysis of the density", "program": "our DFT code", "known_error": "In our tests on over 100 crystals, our DFT code's and VASP's mean charges of an element differed by 0.01 e in the median, and by about 0.3 e at most, in perchlorates, where our DFT code's match a calculation with all the electrons."}, "notes": ["A Bader charge is not an oxidation state: in a salt it's usually smaller, and in an alloy it also counts how the atoms share the space.", "Our own script averages the atoms' charges, and gives any maximum of the density on a bond between two like atoms of a non-metal or metalloid to those atoms.", "The values leave out spin–orbit coupling.", "The remaining notes are on the crystal's structure and ground state.", "The gap in r²SCAN+rVV10 is typically 20 to 30% too narrow, by our tests.", "With spin–orbit coupling a gap in r²SCAN+rVV10 is usually too narrow, so it needn't be nearer the real one than the gap without."], "caution": "The crystal's structure or ground state is in some doubt; see the notes after the results.", "structure": {"cell": {"a": 12.541, "c": 15.215}, "sites": [["Y", "18f", 0.0574, 0.275, 0.2001], ["Sc", "3a", 0, 0, 0], ["Sc", "3b", 0, 0, 0.5], ["Te", "18f", 0.0136, 0.2007, 0.3939], ["Te", "18f", 0.0343, 0.1948, 0.8826]], "relaxed_in": "r²SCAN+rVV10", "starting_structure": "a calculated one from the Alexandria database"}, "values": {"mean_charges_e": {"Y": 1.87, "Sc": 1.71, "Te": -1.22}, "mean_basin_volumes_Å3": {"Y": 17.3, "Sc": 11.7, "Te": 47.0}}, "ground_state": {"method": "r²SCAN+rVV10", "program": "our DFT code", "energy_above_hull_meV_per_atom": 84, "magnetic_order": "none"}, "notes_on_the_results": {"notes": ["The remaining notes are on the crystal's structure and ground state.", "The ground state's band edges weren't searched for again with spin–orbit coupling, so its gap with that may be too wide."]}, "run_times": {"this_property": ["Our DFT code, r²SCAN+rVV10 single point with Bader charges (20 atoms, 54 k-points): 17 s on 16 vCPUs (AMD EPYC)."]}}